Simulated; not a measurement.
{"formula": "Tl2S5", "space_group": "P2_12_12_1", "property": "refractive index and optical absorption", "method": {"name": "r²SCAN+rVV10 by independent particles, moved to HSE06's gap, without excitons, local fields, phonons or spin–orbit coupling", "program": "dft", "known_error": "In our tests on 54 crystals with direct gaps over 1.2 eV, it missed the refractive index measured below the gap by 3% on average, while Abbe numbers were about a quarter too high, and absorption near the edge was often only half the measured."}, "notes": ["Local fields, which are strong in a molecule or a molecular ion, would lower the index most along its bonds, and can halve the birefringence. If p, d or f levels of Tl form a band edge, spin–orbit coupling mixes them, which can brighten a weak or forbidden transition, though not one that parity forbids.", "The onsets share the error of HSE06's gap. In our tests on 150 semiconductors to which it gave 1 to 4 eV, HSE06 missed the measured gap by 0.3 eV on average, and was up to about 1 eV too narrow in ionic ones.", "Coordinates of k are in the reciprocal axes of the conventional cell.", "The remaining notes are on the crystal's structure and ground state.", "The gap in r²SCAN+rVV10 is typically 20 to 30% too narrow, by our tests."], "caution": "Some of these results are doubtful; see the notes after them.", "structure": {"cell": {"a": 6.53, "b": 6.656, "c": 16.552}, "sites": [["Tl", "4a", 0.075, 0.2047, 0.3516], ["Tl", "4a", 0.1635, 0.4018, 0.9684], ["S", "4a", 0.0683, 0.7473, 0.327], ["S", "4a", 0.0745, 0.6211, 0.6997], ["S", "4a", 0.082, 0.3687, 0.6247], ["S", "4a", 0.0759, 0.9339, 0.9792], ["S", "4a", 0.2692, 0.8312, 0.6493]], "relaxed_in": "r²SCAN+rVV10", "starting_structure": "a measured one from the Crystallography Open Database"}, "values": {"refractive_index_at_long_wavelengths": 2.63, "electronic_permittivity": 6.92, "refractive_index_at_589_nm": 2.92, "refractive_index_at_589_nm_by_polarisation": {"along a": 3.0, "along b": 2.86, "along c": 2.91}, "birefringence_at_long_wavelengths": 0.113, "birefringence_at_589_nm": 0.142, "abbe_number": null, "onset_of_direct_absorption_at_1_per_μm_eV": 2.56, "onset_above_band_gap_eV": 0.16, "onset_of_direct_absorption_at_10_per_μm_eV": 2.68, "direct_absorption_at_589_nm_per_μm": 0, "efficiency_of_an_ideal_solar_cell_0.5_μm_thick_by_direct_absorption_percent": 10.6}, "ground_state": {"method": "r²SCAN+rVV10", "program": "dft", "energy_above_hull_meV_per_atom": 0, "magnetic_order": "none"}, "notes_on_the_results": {"notes": ["Every transition is moved up by 0.60 eV, which makes the least direct gap 2.55 eV, as in HSE06. The band gap in HSE06 is 2.40 eV, and without phonons nothing is absorbed between the two.", "The transition across r²SCAN+rVV10's least direct gap, at a point near k = (0.36, 0.02, 0), is weak: its Kane energy 2|p|²/m is 0.03 eV, as a mean over polarisations (0.00 along a, 0.04 along b and 0.06 along c). The first transition at that point whose mean Kane energy is 1 eV or more lies 1.41 eV higher.", "The polarisations' onsets lie close together: their spread, from where one reaches 1 per μm to where all do, is 0.03 eV.", "Up to 10 eV, the mean ε₂, smoothed, has a peak of 8.9 at 5.3 eV.", "The mean index rises by 0.4975 from 656 to 486 nm, for an Abbe number of 3.9, which doesn't count, since the crystal absorbs at or near those wavelengths.", "Sunlight (AM1.5G) offers 7.5 mA/cm² above the band gap of 2.40 eV, of which a film 500 nm thick on a mirror, with no reflection at its front, absorbs 5.5 by direct transitions. With only the radiative loss of a perfect absorber with that gap, a film's efficiency would be 10.6%.", "Spin–orbit coupling, which is left out, narrows the least direct gap by 0.17 eV, and may move the onsets by as much."]}, "run_times": {"this_property": ["HSE06 single point with band energies (28 atoms, 18 k-points, bands at 10 k-points): 93 s on 32 vCPUs (AMD EPYC).", "r²SCAN+rVV10 single point with independent-particle optics, 2 runs (28 atoms, 36 k-points): 47 s (1 k-point for the optics, 49 empty bands) and 5.3 min (130 empty bands) on 16 vCPUs (AMD EPYC).", "Together these used 2.4 vCPU-hours."]}}